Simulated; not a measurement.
{"formula": "VRu6Ga5", "space_group": "Immm", "property": "Mössbauer parameters", "of": {"nucleus": "99Ru"}, "method": {"name": "r²SCAN", "program": "dft", "known_error": "In our tests its isomer shifts missed 11 measured ones by 0.06 mm/s on average, of a range of 1.9."}, "notes": ["The parameters are for atoms at rest. Velocities are for the γ ray of 89.4 keV. The coupling is eQVzz, for the excited level's tabulated quadrupole moment Q of +231 mb (Stone, IAEA, INDC(NDS)-0833, 2021). A site's number counts its element's sites in the structure's order.", "The isomer shift is against Ru metal, from the density at the nucleus by a straight line that is fitted to the measured shifts of 11 sites. Four of those are complex ions, which we calculated in salts of our own choice. We haven't compared this nucleus's calculated couplings with measured ones."], "structure": {"cell": {"a": 4.237, "b": 5.989, "c": 12.694}, "sites": [["V", "2a", 0, 0, 0], ["Ru", "4h", 0, 0.2477, 0.5], ["Ru", "8l", 0, 0.251, 0.1665], ["Ga", "2d", 0.5, 0, 0.5], ["Ga", "4i", 0, 0, 0.3319], ["Ga", "4j", 0.5, 0, 0.1617]], "relaxed_in": "r²SCAN", "starting_structure": "a calculated one from the Alexandria database"}, "values": {"sites": {"Ru1": {"isomer_shift_mm_per_s": -0.44, "quadrupole_coupling_mm_per_s": 0.19, "Vzz_1e21_V_per_m2": 2.41, "asymmetry": 0.32, "Vzz_axis": "along a"}, "Ru2": {"isomer_shift_mm_per_s": -0.52, "quadrupole_coupling_mm_per_s": 0.15, "Vzz_1e21_V_per_m2": 1.89, "asymmetry": 0.02, "Vzz_axis": "along its bonds to Ga and V"}}, "mean_isomer_shift_mm_per_s": -0.49}, "ground_state": {"method": "r²SCAN", "program": "dft", "energy_above_hull_meV_per_atom": 0, "magnetic_order": "none"}, "notes_on_the_results": {"notes": ["At Ru2, a coarser mesh of k-points changes the quadrupole coupling by 0.01 mm/s.", "By Löwdin's projections, Ru1's d orbitals hold 7.49 electrons, and dxy + dx²−y² − (dxz + dyz)/2 − dz² is +0.07, with z along the axis of Vzz; Ru2's d orbitals hold 7.50 electrons, and dxy + dx²−y² − (dxz + dyz)/2 − dz² is +0.06, with z along the axis of Vzz. These counts move charge from anions to cations, so they compare only between sites with like neighbours, and to about 0.03 electron. A positive imbalance makes Vzz more positive, but uneven p orbitals, which aren't counted, often outweigh it."]}, "run_times": {"this_property": ["r²SCAN single point with electric field gradients (12 atoms, 1,125 k-points): 15 s on 16 vCPUs (AMD EPYC).", "r²SCAN single point with electric field gradients (12 atoms, 540 k-points): 30 s on 4 vCPUs (AMD EPYC).", "r²SCAN single point (12 atoms, 540 k-points): 52 s on 4 vCPUs (AMD EPYC).", "Together these used 9.5 vCPU-minutes."]}}